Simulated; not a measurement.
{"formula": "Rh2FeSn", "space_group": "I4/mmm", "property": "relaxed structure and ground state", "method": {"name": "r²SCAN", "program": "VASP 6.6.1", "in_general": "The crystal is relaxed with density functional theory in VASP, a plane-wave PAW code, using r²SCAN, a meta-GGA functional, with spin. DFT starts from a learned potential's guess (PET-MAD or PET-OMat) where that lies near the starting structure, and from the starting structure too where the guess goes far. A few collinear magnetic orders are tried wherever a moment survives, and the relaxation keeps the starting symmetry unless such an order lowers it. All this is at 0 K, for perfectly ordered crystals, without zero-point energy, spin–orbit coupling, a Hubbard U or long-range dispersion forces. VASP gives the energies, forces and stresses, and our own optimiser moves the atoms and the cell, with the stress corrected for the finite cutoff.", "caveats": ["Grey tin, the reference for Sn, really lies about 0.02 eV per atom below white tin, the metal (Mehl et al., arXiv:2010.07168), and r²SCAN makes that 0.13. So a metal's formation energy can be about 0.1 eV too high for each Sn atom, as our fit to measured intermetallics also finds, with a wide scatter. That changes its energy above competing phases only as far as elemental Sn is one of those competing phases.", "In our tests r²SCAN made most magnetic metals' net moments too large, a few by over half. A weak moment can be several times too large, and even a large one may not be real.", "r²SCAN puts the magnetic metals Cr, Fe and Co too low in energy beside many of their compounds, so one that has been made can seem unstable, most of all where that element is among its competing phases. In our tests, the formation energies of CoSb, Co₂P, Zr₂Co, HfCo₂, FeGe, FeSi and Cr₃Si lay about 0.1 to 0.2 eV per atom above measured ones, but those of Pt's alloys with Cr or Fe (CrPt₃, FePt, FePt₃ and Fe₃Pt) lay about as far below."]}, "notes": ["r²SCAN puts the magnetic metals Cr, Fe and Co too low in energy beside many of their compounds, so one that has been made can seem unstable, most of all where that element is among its competing phases. In our tests, the formation energies of CoSb, Co₂P, Zr₂Co, HfCo₂, FeGe, FeSi and Cr₃Si lay about 0.1 to 0.2 eV per atom above measured ones, but those of Pt's alloys with Cr or Fe (CrPt₃, FePt, FePt₃ and Fe₃Pt) lay about as far below. Grey tin, the reference for Sn, really lies about 0.02 eV per atom below white tin, the metal (Mehl et al., arXiv:2010.07168), and r²SCAN makes that 0.13. So a metal's formation energy can be about 0.1 eV too high for each Sn atom, as our fit to measured intermetallics also finds, with a wide scatter. That changes its energy above competing phases only as far as elemental Sn is one of those competing phases.", "In our tests r²SCAN made most magnetic metals' net moments too large, a few by over half. A weak moment can be several times too large, and even a large one may not be real."], "structure": {"cell": {"a": 4.135, "c": 6.998}, "sites": [["Rh", "4d", 0, 0.5, 0.25], ["Fe", "2a", 0, 0, 0], ["Sn", "2b", 0, 0, 0.5]], "relaxed_in": "r²SCAN", "starting_structure": "a calculated one from the Materials Project", "before_relaxation": {"space_group": "I4/mmm", "cell": {"a": 4.131, "c": 7.022}, "sites": [["Rh", "4d", 0, 0.5, 0.25], ["Fe", "2a", 0, 0, 0], ["Sn", "2b", 0, 0, 0.5]]}}, "values": {"volume_Å3_per_atom": 14.95, "density_g_per_cm3": 10.56, "formation_energy_eV_per_atom": -0.379, "cohesive_energy_eV_per_atom": 5.06, "band_gap_eV": 0.0, "magnetic_order": "ferromagnetic", "net_spin_moment_μB_per_formula_unit": 4.12, "largest_atomic_spin_moment_μB": 3.38}, "notes_on_the_results": {"notes": ["Relaxed Rh₂FeSn: space group I4/mmm, 4 atoms in the primitive cell, 14.95 Å³ per atom, 10.56 g/cm³", "Neighbours: Rh has 4 Fe at 2.71 Å, 4 Sn at 2.71 Å and 4 Rh at 2.92 Å [cuboctahedron]. Fe has 8 Rh at 2.71 Å and 4 Sn at 2.92 Å [cuboctahedron]. Sn has 8 Rh at 2.71 Å and 4 Fe at 2.92 Å [cuboctahedron].", "Formation energy: −0.379 eV per atom, from fcc Rh (space group Fm-3m), ferromagnetic bcc Fe (space group Im-3m) and grey Sn (space group Fd-3m).", "Cohesive energy: 5.06 eV per atom, from free atoms. The elements' own are Rh 5.42, Fe 4.66, Sn 3.22. These all leave out spin–orbit coupling, which usually lowers a free atom's energy more than a bound one's, and so would probably lower the crystal's cohesive energy by up to about 0.18 eV per atom.", "Magnetism: ferromagnetic, with a net moment of 4.12 μB per formula unit (μ₀M = 0.803 T). The moments within atomic spheres, whose radii are about 0.4 of each atom's shortest bond and so grow with it, are Rh 0.43, Fe 3.38 μB.", "This is the lowest state found from ten collinear starts. On the structure relaxed from parallel spins, rougher runs with fewer k-points give the states these energies in meV per Fe, by the share of Fe–Fe pairs that are opposed: parallel, 0; none at 4.13 Å, half at 4.56 Å and all at 7.00 Å, +62; half at 4.13 Å, 1/4 at 4.56 Å and none at 7.00 Å, +83; all at 4.13 Å, half at 4.56 Å and all at 7.00 Å, +103. With each relaxed and with the full k-points, the best other state of short period (all at 4.13 Å, half at 4.56 Å and none at 7.00 Å) lies 128 meV per Fe higher. An order that turns over less often, as with two layers up and two down, or unevenly, as with one spin in four, lies closer to parallel spins, at +62 meV per Fe in the rougher runs, but isn't counted as the best other state. At least one more order whose period is longer than the shortest in its direction lies closer too, and isn't counted either. The list leaves out further states, from +134 up.", "Band gap (r²SCAN): none, so it is a metal. The density of states at the Fermi level, averaged over about 0.1 eV, is 0.26 per eV per atom. Its spin polarisation is 7%, in favour of the minority spin."]}, "run_times": {"this_calculation": ["VASP, r²SCAN single point, 7 runs (light settings): from 48 s (4 atoms, 75 k-points, spin-polarised) to 12 min (8 atoms, 216 k-points, spin-polarised) on 4 vCPUs (Intel Xeon), summing to 26 min.", "VASP, r²SCAN single point, 6 runs (spin-polarised): from 6.7 min (8 atoms, 256 k-points, light settings) to 24 min (16 atoms, 128 k-points, light settings) on 16 vCPUs, summing to 77 min.", "The learned potential PET-OMat, finite-difference Hessian to precondition DFT's relaxation, 4 runs: from 9 s to 12 s (both of those: 8 atoms) on 4 vCPUs (AMD EPYC), summing to 43 s.", "VASP, r²SCAN relaxation, 4 runs (spin-polarised): from 4.2 min (4 atoms, 7×7×7 k-mesh, 3 steps) to 16 min (8 atoms, 392 k-points, 2 steps) on 16 vCPUs, summing to 41 min.", "VASP, r²SCAN single point with band energies (4 atoms, 2,025 k-points, bands at 199 k-points, spin-polarised): 8.0 min on 16 vCPUs (AMD EPYC).", "Together these used 36 vCPU-hours."]}}